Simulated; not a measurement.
{"formula": "NaCd2AlF8", "space_group": "Cmmm", "property": "band gap", "method": {"name": "HSE06, without phonons or spin–orbit coupling, but for the values that name the coupling", "program": "dft"}, "notes": ["HSE06's band edges were sought on its k-mesh, at points where the ground state's bands lie at or near their edges, and where its own levels pointed to a narrower gap. So a place that symmetry doesn't fix is usually taken from those bands, and is only rough.", "Coordinates of k are in the reciprocal axes of the conventional cell."], "structure": {"cell": {"a": 6.881, "b": 6.906, "c": 6.745}, "sites": [["Na", "2a", 0, 0, 0], ["Cd", "4l", 0, 0.5, 0.2556], ["Al", "2d", 0, 0, 0.5], ["F", "4i", 0, 0.307, 0], ["F", "4j", 0, 0.2687, 0.5], ["F", "8o", 0.18, 0, 0.3057]], "relaxed_in": "r²SCAN", "starting_structure": "a calculated one from the Alexandria database"}, "values": {"band_gap_eV": 6.4, "gap_type": "indirect, but nearly direct", "valence_top_at": "near k = (0, 0.33, 0)", "conduction_bottom_at": "Γ", "least_direct_gap_eV": 6.41, "least_direct_gap_at": "Γ", "band_gap_with_spin_orbit_eV": 6.39}, "ground_state": {"method": "r²SCAN", "program": "dft", "energy_above_hull_meV_per_atom": 42, "band_gap_eV": 4.98, "magnetic_order": "none"}, "notes_on_the_results": {"notes": ["The gap with spin–orbit coupling is HSE06's, less the 0.01 eV that the coupling takes from the gap in r²SCAN on this structure."], "on_the_method": {"known_error": "In our tests on 19 halides to which it gave over 6 eV, HSE06 was 2 eV narrower than the measured gap on average."}}, "run_times": {"this_property": ["HSE06 single point with band energies (12 atoms, 32 k-points, bands at 1 k-point): 11 s on 16 vCPUs (Intel Xeon).", "r²SCAN+SOC single point with band energies (12 atoms, 72 k-points, with a search for the band edges over many further k-points): 12 s on 16 vCPUs (Intel Xeon).", "Together these used 6.1 vCPU-minutes.", "Of these, the runs added for a study of the band edges with spin–orbit coupling (methods run: r²SCAN+SOC) used 3.2 vCPU-minutes.", "A calculation may also rest on runs that weren't added for it."]}}